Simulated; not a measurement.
{"formula": "BaPdNp2S4", "space_group": "Cmcm", "property": "Mössbauer parameters", "of": {"nucleus": "237Np"}, "method": {"name": "r²SCAN", "program": "dft", "known_error": "In our tests its isomer shifts missed 6 measured ones by 6 mm/s on average, of a range of 92."}, "notes": ["The parameters are for atoms at rest. They are calculated with harder PAW data than usual. Velocities are for the γ ray of 59.54 keV. The coupling is eQVzz, for the ground level's tabulated quadrupole moment Q of +3886 mb (Stone, IAEA, INDC(NDS)-0833, 2021).", "The isomer shift is against NpAl₂, from the density at the nucleus by a straight line that is fitted to the measured shifts of 6 sites. So few sites, of which only one is in a metal, make the known error itself unsure. The one of Np(VI) was missed by 16 mm/s when it was left out of the fit. We haven't compared this nucleus's calculated couplings with measured ones.", "Spin–orbit coupling is left out, which can move the gradients at and beside Np. In our tests it moved some heavy elements' by next to nothing, and Bi's in Bi₂Se₃ by over half.", "The gradients are those of the magnetic state, whose order, uneven filling of the orbitals or slight distortion can give a site a gradient or an asymmetry that the structure's symmetry forbids.", "The remaining notes are on the crystal's structure and ground state.", "A partly filled 5f shell has several states in r²SCAN, and a calculation can end in one that is up to 0.1 eV per atom above the lowest, with another gap and another ranking of the magnetic orders.", "The ground state's moments on neptunium are the spins alone, without the orbital moments that spin–orbit coupling brings. The real moments on neptunium, and their order, may be quite different, or they may vanish.", "r²SCAN puts the filled 5f levels of neptunium too high and the empty ones too low, so the real gap may be much wider than r²SCAN's.", "With spin–orbit coupling a gap in r²SCAN is usually too narrow, so it needn't be nearer the real one than the gap without.", "r²SCAN can choose the wrong magnetic order, or give one to a crystal that really has none."], "structure": {"cell": {"a": 4.106, "b": 13.703, "c": 13.914}, "sites": [["Ba", "4c", 0, 0.1124, 0.25], ["Pd", "4c", 0, 0.8431, 0.25], ["Np", "8f", 0, 0.367, 0.0672], ["S", "4a", 0, 0, 0], ["S", "4c", 0, 0.4469, 0.25], ["S", "8f", 0, 0.2691, 0.6112]], "relaxed_in": "r²SCAN", "starting_structure": "a calculated one from the Alexandria database"}, "values": {"sites": {"Np": {"isomer_shift_mm_per_s": 26, "quadrupole_coupling_mm_per_s": null}}}, "ground_state": {"method": "r²SCAN", "program": "dft", "energy_above_hull_meV_per_atom": 0, "magnetic_order": "antiferromagnetic"}, "notes_on_the_results": {"notes": ["At Np the calculation gives a quadrupole coupling eQVzz of +16.30 mm/s, from Vzz = +8.33 at 78° to its shortest bond (to S) and η = 0.62, with Vzz in 10²¹ V/m².", "No quadrupole coupling is given as a value, since the f shell may be partly filled, and this calculation can't be relied on for which of its orbitals are filled.", "No hyperfine field is given, since at Np it usually comes mostly from the 5f electrons' orbital moment, which needs spin–orbit coupling."]}, "run_times": {"this_property": ["r²SCAN single point with electric field gradients (16 atoms, 96 k-points, spin-polarised, 800 eV cutoff): 4.5 min on 16 vCPUs (Intel Xeon)."]}}